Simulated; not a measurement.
{"formula": "TiMnRuRh", "space_group": "F-43m", "property": "Mössbauer parameters", "of": {"nucleus": "99Ru"}, "method": {"name": "r²SCAN", "program": "dft", "known_error": "In our tests its isomer shifts missed 11 measured ones by 0.06 mm/s on average, of a range of 1.9."}, "notes": ["The parameters are for atoms at rest. Velocities are for the γ ray of 89.4 keV. The coupling is eQVzz, for the excited level's tabulated quadrupole moment Q of +231 mb (Stone, IAEA, INDC(NDS)-0833, 2021).", "The hyperfine field rests on the calculated magnetic order, leaves out its orbital and dipolar parts, which can be as large, and isn't given as a value. In our tests on two oxides, with parallel spins, it was 0.9 and 2.9 times the measured one.", "The isomer shift is against Ru metal, from the density at the nucleus by a straight line that is fitted to the measured shifts of 11 sites. Four of those are complex ions, which we calculated in salts of our own choice. We haven't compared this nucleus's calculated couplings with measured ones.", "The gradients are those of the magnetic state, whose order, uneven filling of the orbitals or slight distortion can give a site a gradient or an asymmetry that the structure's symmetry forbids.", "The remaining notes are on the crystal's structure and ground state.", "r²SCAN can give a metal moments that are too large, or that the real one lacks, and can choose the wrong order."], "caution": "The crystal's structure or ground state is in some doubt; see the notes after the results.", "structure": {"cell": {"a": 6.099}, "sites": [["Ti", "4a", 0, 0, 0], ["Mn", "4b", 0.5, 0.5, 0.5], ["Ru", "4c", 0.25, 0.25, 0.25], ["Rh", "4d", 0.75, 0.75, 0.75]], "relaxed_in": "r²SCAN", "starting_structure": "a calculated one from the Alexandria database"}, "values": {"sites": {"Ru": {"isomer_shift_mm_per_s": -0.15, "quadrupole_coupling_mm_per_s": 0.1, "Vzz_1e21_V_per_m2": 1.33, "asymmetry": 0, "Vzz_axis": "along ⟨111⟩ (along its bonds to Mn and Ti)", "contact_hyperfine_field_T": null}}}, "ground_state": {"method": "r²SCAN", "program": "dft", "energy_above_hull_meV_per_atom": 56, "magnetic_order": "antiferromagnetic"}, "notes_on_the_results": {"notes": ["At Ru the calculation gives a contact hyperfine field of size 12.1 T.", "By Löwdin's projections, Ru's d orbitals hold 7.56 electrons, and dxy + dx²−y² − (dxz + dyz)/2 − dz² is +0.04, with z along the axis of Vzz. These counts move charge from anions to cations, so they compare only between sites with like neighbours, and to about 0.03 electron. A positive imbalance makes Vzz more positive, but uneven p orbitals, which aren't counted, often outweigh it.", "The structure's symmetry would allow no gradient at Ru, but the magnetic order, or a distortion too slight to be shown, breaks that symmetry.", "The remaining notes are on the crystal's structure and ground state.", "In its magnetic order, a distortion strains the crystal by up to 0.3% and shifts atoms by up to 0.02 Å, which is averaged out in the structure that is given."]}, "run_times": {"this_property": ["r²SCAN single point with electric field gradients, 2 runs (8 atoms, spin-polarised): 40 s (1,728 k-points) and 2.4 min (4,000 k-points) on 16 vCPUs (Intel Xeon).", "r²SCAN single point (8 atoms, 2,048 k-points, spin-polarised): 60 s on 16 vCPUs (Intel Xeon).", "Together these used 66 vCPU-minutes."]}}